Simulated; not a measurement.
{"formula": "InSb2S4F", "space_group": "C2/m", "property": "Seebeck coefficient against doping and temperature", "of": {"carriers": "electrons"}, "method": {"name": "Boltzmann equation at a constant relaxation time, on r²SCAN's bands with spin–orbit coupling and without rVV10", "program": "The DFT code and BoltzTraP2 26.3.1", "known_error": "In our only tests with gaps over 1 eV in r²SCAN, on three oxides and TiCoSb, whose gaps reach 2.2 eV, it fell short of all 14 measured coefficients, typically by a third. Our checks add no k-points between the lines that a note describes, so a value can occasionally be off by several times what they show, above all where many bands cross near an edge, as in a supercell."}, "notes": ["Each mass is that of one parabolic band with as many electrons and the same conductivity or Seebeck coefficient.", "The values without an axis are for grains of all orientations side by side. In so low a symmetry the axes are the conductivity's principal ones, which are found anew at each doping and temperature.", "While one sign of carrier conducts, the coefficient depends on how the relaxation time changes with energy, and not on its length. The second set of values has scattering in proportion to the density of states, which in doped crystals missed measurements by more, nearly always falling short, and sometimes had the wrong sign.", "The highest power factor is sought among the dopings of 10¹⁷ to 10²¹ per cm³ that give the coefficient the carriers' own sign, and leave the Fermi level within 0.5 eV of the gap.", "Doping only moves the Fermi level in the static crystal's bands, which is crude at 10²¹ per cm³. Phonon drag and polarons are left out, and whether the crystal can be so doped or so heated isn't calculated.", "The remaining notes are on the crystal's structure and ground state.", "The gap in r²SCAN+rVV10 is typically 20 to 30% too narrow, by our tests."], "structure": {"cell": {"a": 19.84, "b": 3.77, "c": 10.92, "beta": 116.94}, "sites": [["In", "4i", 0.164, 0, 0.4598], ["Sb", "4i", 0.1982, 0, 0.0963], ["Sb", "4i", 0.4464, 0, 0.2446], ["S", "4i", 0.0355, 0, 0.2483], ["S", "4i", 0.1844, 0, 0.855], ["S", "4i", 0.2921, 0, 0.6605], ["S", "4i", 0.4075, 0, 0.9952], ["F", "4i", 0.3712, 0, 0.4718]], "relaxed_in": "r²SCAN+rVV10", "starting_structure": "a calculated one from the Open Quantum Materials Database"}, "values": {"net_doping_per_cm3": [1e+18, 1e+19, 1e+20, 1e+21], "seebeck_coefficient_microvolt_per_K": {"300 K": [-428, -237, -83, -35], "600 K": [-524, -328, -150, -58], "900 K": [-587, -390, -205, -78]}, "seebeck_coefficient_with_scattering_by_density_of_states_microvolt_per_K": {"300 K": [-373, -185, -49, 36], "600 K": [-464, -269, -91, 29], "900 K": [-518, -321, -132, 14]}, "seebeck_coefficient_by_axis_microvolt_per_K": {"best conducting": {"300 K": [-440, -248, -88, -47], "600 K": [-532, -336, -153, -26], "900 K": [-585, -388, -198, -97]}, "second": {"300 K": [-426, -234, -79, -10], "600 K": [-522, -326, -151, -74], "900 K": [-592, -396, -214, -45]}, "third": {"300 K": [-403, -211, -69, -78], "600 K": [-500, -304, -134, -104], "900 K": [-577, -381, -205, -117]}}, "conductivity_over_relaxation_time_1e18_per_ohm_m_s": {"300 K": [0.067, 0.65, 5.4, 27], "600 K": [0.055, 0.54, 4.8, 25], "900 K": [0.044, 0.44, 4.0, 23]}, "conductivity_over_relaxation_time_by_axis_1e18_per_ohm_m_s": {"best conducting": {"300 K": [0.087, 0.87, 8.1, 36], "600 K": [0.079, 0.78, 7.3, 33], "900 K": [0.065, 0.65, 5.9, 29]}, "second": {"300 K": [0.077, 0.74, 6.0, 35], "600 K": [0.062, 0.61, 5.3, 33], "900 K": [0.05, 0.5, 4.5, 29]}, "third": {"300 K": [0.036, 0.33, 2.1, 10], "600 K": [0.024, 0.23, 1.8, 10], "900 K": [0.018, 0.17, 1.5, 9.8]}}, "undoped_seebeck_coefficient_microvolt_per_K": {"900 K": -463}, "undoped_seebeck_coefficient_with_scattering_by_density_of_states_microvolt_per_K": {"900 K": -761}, "undoped_seebeck_coefficient_by_axis_microvolt_per_K": {"best conducting": {"900 K": -732}, "second": {"900 K": -392}, "third": {"900 K": -32}}, "undoped_conductivity_over_relaxation_time_1e18_per_ohm_m_s": {"900 K": 0.0011}, "undoped_conductivity_over_relaxation_time_by_axis_1e18_per_ohm_m_s": {"best conducting": {"900 K": 0.0014}, "second": {"900 K": 0.0014}, "third": {"900 K": 0.00065}}, "undoped_carriers_of_each_sign_per_cm3": {"900 K": 2e+16}, "fermi_level_above_the_conduction_band_bottom_eV": {"300 K": [-0.07, 0.0, 0.11, 0.38], "600 K": [-0.19, -0.07, 0.08, 0.35], "900 K": [-0.35, -0.17, 0.03, 0.32]}, "conductivity_mass_in_electron_masses": {"300 K": [0.42, 0.44, 0.52, 1.0], "600 K": [0.51, 0.52, 0.59, 1.1], "900 K": [0.63, 0.64, 0.71, 1.2]}, "seebeck_mass_in_electron_masses": {"300 K": [0.6, 0.61, 0.62, 1.2], "600 K": [0.63, 0.63, 0.66, 0.98], "900 K": [0.69, 0.69, 0.72, 0.9]}, "highest_power_factor_over_relaxation_time_1e10_W_per_m_K2_s": {"300 K": 4.4, "600 K": 11, "900 K": 18}, "doping_at_that_power_factor_per_cm3": {"300 K": 3e+19, "600 K": 1e+20, "900 K": 2e+20}, "seebeck_coefficient_at_that_power_factor_microvolt_per_K": {"300 K": -146, "600 K": -147, "900 K": -150}, "gap_of_these_bands_eV": 1.44}, "ground_state": {"method": "r²SCAN+rVV10", "program": "dft", "energy_above_hull_meV_per_atom": 52, "magnetic_order": "none"}, "notes_on_the_results": {"notes": ["The bands have a gap of 1.44 eV, against a gap of 1.48 eV without spin–orbit coupling.", "Within 0.3 eV of their bottom, the conduction bands have minima at a point near k = (0.67, 0, −0.52) (2 valleys). Here k is in the reciprocal axes of the conventional cell. Valleys with a barrier of under 15 meV between them count as one. Where two bands cross, the interpolation can make the crossing look like a valley.", "The sums count the calculated bands' states within 1.2 eV of the band edges, with BoltzTraP2's limit on the Fermi function's argument (fd._FD_XMAX) set to 60. For the second set, our script finds the mean squared velocity at each energy in bins of 0.005 meV, on up to eight randomly shifted k-meshes.", "BoltzTraP2 interpolated the bands from 610 k-points that symmetry leaves distinct, and misses further points near the edges by about 1 meV. The crystal's lattice planes lie up to 9.7 Å apart, so each k-point near a band edge was put on a line of 12 across the zone, at right angles to those planes. As a check, the sums were repeated with lines of half as many, and with a Fourier series that is smoother from one line to the next, each time with other random shifts. That changes the given tables of Seebeck coefficients and conductivities by 3% or less, with a coefficient's size taken as at least 86 μV/K and at most 500.", "The undoped values hang on the gap, and the coefficient above all on the assumption that electrons and holes have the same relaxation time. At 900 K they hold only for a perfect crystal, since a real one's defects can outnumber so few carriers. At 300 and 600 K so few carriers cross the gap that they aren't given."]}, "run_times": {"this_property": ["r²SCAN single point (16 atoms, 36 k-points): 11 s on 4 vCPUs (AMD EPYC).", "r²SCAN single point (16 atoms, 120 k-points): 10 s on 16 vCPUs (AMD EPYC).", "r²SCAN single point with band energies, 2 runs (16 atoms, 36 k-points): 6 s (bands at 26 k-points) and 15 s (bands at 84 k-points) on 16 vCPUs (AMD EPYC).", "r²SCAN single point with band energies (16 atoms, 36 k-points, bands at 10 k-points): 15 s on 4 vCPUs (AMD EPYC).", "r²SCAN+SOC single point with band energies, 3 runs (16 atoms, 36 k-points): from 17 s (bands at 36 k-points) to 62 s (bands at 168 k-points) on 16 vCPUs (AMD EPYC), summing to 2.0 min.", "r²SCAN+SOC single point with band energies, 2 runs (16 atoms, 36 k-points): 2.2 min (bands at 182 k-points) and 2.5 min (bands at 183 k-points) on 16 vCPUs (Intel Xeon).", "BoltzTraP2, band interpolation and Boltzmann transport, 3 runs (16 atoms, 12 bands): from 17 s to 20 s (both of those: 610 irreducible k-points) on 4 vCPUs (AMD EPYC), summing to 55 s.", "BoltzTraP2, band interpolation and search for valleys (16 atoms, 12 bands, 251 irreducible k-points): 3 s on 4 vCPUs (Intel Xeon).", "Together these used 2.0 vCPU-hours."]}}